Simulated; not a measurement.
{"formula": "Zr2Co3Al", "space_group": "P6_3/mmc", "property": "magnetic ordering temperature, exchange couplings and magnons", "method": {"name": "r²SCAN linear response, with a classical Monte Carlo", "program": "The DFT code and UppASD 6.0.2"}, "notes": ["The spins are turned slightly, with all the electrons free to relax, and the energy is mapped on E = −Σ J e·e over pairs of unit vectors, so a positive J favours parallel spins.", "The model leaves out anisotropy, which can hold a collinear order against a small gain.", "The Curie–Weiss temperature is much rougher than an ordering temperature, and can have the wrong sign where couplings compete.", "A coupling's neighbours are the number of such pairs that an atom of its first site has, on average.", "The remaining notes are on the crystal's structure and ground state.", "r²SCAN puts the magnetic metals Cr, Fe and Co too low in energy beside many of their compounds, so one that has been made can seem unstable, most of all where that element is among its competing phases.", "r²SCAN can give a metal moments that are too large, or that the real one lacks, and can choose the wrong order."], "caution": "Some of these results are doubtful; see the notes after them.", "structure": {"cell": {"a": 5.085, "c": 7.776}, "sites": [["Zr", "4f", "1/3", "2/3", 0.0605], ["Co", "6h", 0.8293, 0.6586, 0.25], ["Al", "2a", 0, 0, 0]], "relaxed_in": "r²SCAN", "starting_structure": "a calculated one from the Open Quantum Materials Database"}, "values": {"curie_temperature_K": null, "mean_field_temperature_K": null, "curie_weiss_temperature_K": 97, "model_keeps_the_order": false, "magnon_bandwidth_meV": null, "mean_spins_with_what_they_induce_μB": {"Co": 0.74}, "chief_couplings": [{"pair": "Co–Co", "distance_Å": 2.48, "neighbours": 0.667, "spins": "parallel", "J_meV": 52.2}, {"pair": "Co–Co", "distance_Å": 2.48, "neighbours": 1.33, "spins": "opposed", "J_meV": -15.0}, {"pair": "Co–Co", "distance_Å": 2.6, "neighbours": 0.667, "spins": "parallel", "J_meV": 39.0}, {"pair": "Co–Co", "distance_Å": 2.6, "neighbours": 1.33, "spins": "opposed", "J_meV": -4.2}, {"pair": "Co–Co", "distance_Å": 4.17, "neighbours": 4, "spins": "67% opposed", "J_meV": -3.1}, {"pair": "Co–Co", "distance_Å": 4.4, "neighbours": 1.33, "spins": "parallel", "J_meV": 6.3}, {"pair": "Co–Co", "distance_Å": 4.4, "neighbours": 2.67, "spins": "opposed", "J_meV": 2.5}, {"pair": "Co–Co", "distance_Å": 4.92, "neighbours": 2, "spins": "parallel", "J_meV": 4.0}, {"pair": "Co–Co", "distance_Å": 5.08, "neighbours": 6, "spins": "parallel", "J_meV": {"from": -5.2, "to": 0.8}}]}, "ground_state": {"method": "r²SCAN", "program": "dft", "energy_above_hull_meV_per_atom": 117, "magnetic_order": "ferrimagnetic"}, "notes_on_the_results": {"notes": ["In this calculation it is a metal. The moment on Zr (0.14 μB) counts as induced, and not as a spin. Induced moments are by Hirshfeld's partitioning.", "All of one atom's couplings add up to: Co +104 meV. In such a sum each counts as positive where it favours this order. The model fades them out between 12 and 24 Å, and each sum is of the faded ones, though the chief couplings are given whole. Pairs that the crystal's symmetry relates have different couplings in this order, which no Heisenberg model on a rigid lattice would give. One cause may be that the order strains the cell, so that the pairs' lengths differ from those listed by up to 0.11 Å. The couplings are therefore averaged for all but the magnons, and then add up to: Co −8.85 meV. In the model, parallel spins lie 17 meV per spin below this order, with the structure held.", "Cooled in UppASD, the model ends in another collinear order, 31 meV per spin below this order. In that state the Co–Co pairs at 2.60 Å that are opposed in this order have a mean cosine of +1.00, and the Co–Co pairs at 4.40 Å that are opposed in this order have a mean cosine of +1.00.", "In a classical Monte Carlo (UppASD) the cooled state orders at 153 K, against 203 K in mean field. Since that state isn't the collinear order that was calculated, neither of its temperatures is given as a value. Couplings from small turns may not hold so far from the calculated order, so they suggest only that turning some spins would lower it. Moments this small change their size as they turn, which the model leaves out, so the temperatures may be wrong by a factor of two or more. In a ferrimagnet the Curie–Weiss temperature describes only the susceptibility far above the transition, and says little about the transition itself.", "The response is on a k-mesh of 700 points, with a smearing of 0.1 eV.", "A metal's distant couplings converge slowly. In our test on 142 metals of up to 16 atoms, by the force theorem, a k-mesh 1.5 times as fine, with the couplings faded out by 36 Å, changed the mean-field temperature by a median 1%. It changed those stiffnesses and magnon speeds that we would give as values by a median 3%, and one in ten by over 14%, and it reversed the order's stability against small turns in 9 of the metals.", "The remaining notes are on the crystal's structure and ground state.", "In its magnetic order, a distortion strains the crystal by up to 2.1% and shifts atoms by up to 0.01 Å, which is averaged out in the structure that is given."]}, "run_times": {"this_property": ["r²SCAN single point (12 atoms, 108 k-points, spin-polarised, light settings): 15 s on 4 vCPUs (AMD EPYC).", "r²SCAN single point with exchange couplings (12 atoms, 700 k-points, spin-polarised): 14 min on 16 vCPUs (Intel Xeon).", "UppASD, classical Heisenberg Monte Carlo temperature scan with the model's ground state and spin waves (6 spins and 6,026 couplings per cell, supercells of some thousands of spins): 16 min on 4 vCPUs (AMD EPYC).", "Together these used 4.7 vCPU-hours."]}}